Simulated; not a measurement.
{"formula": "BaNiO3", "space_group": "P6_3/mmc", "property": "surface energy and band edges", "of": {"face": "(1 0 -1 0)", "termination": "Ba, with O at 0.19 Å beneath it as cut"}, "method": {"name": "r²SCAN+U (U = 2.4 eV on Ni) on a slab, with HSE06 for the band edges that are marked so", "program": "dft", "known_error": "In our tests on ten faces, ionisation energies were on average 0.4 eV off in HSE06 and 0.8 in r²SCAN, and up to 1.1 and 1.7 too low (MgO), and seven faces' affinities 0.3 and 0.4 eV off on average, and up to 0.9 and 1.2; the surface energy is untested. No slab in those tests had a U."}, "notes": ["The band edges are the crystal's own, and leave out the face's states in the gap.", "The cut breaks 29.6 Ba–O (2.83 to 3.01 Å) bonds per nm², for the two new faces together.", "With a U, the d or f electrons at a face may have several states, and no other was sought.", "The slab is bare and stoichiometric. A learned potential (PET-OMat) chose its cut and starting positions, from which r²SCAN+U relaxed it, with its middle held. A reconstruction may have been missed.", "The remaining notes are on the crystal's structure and ground state.", "In a compound of low-spin Fe, Co or Ni without moments, the gap in r²SCAN+U can be too wide as well as too narrow."], "caution": "Some of these results are doubtful; see the notes after them.", "structure": {"cell": {"a": 5.65, "c": 4.779}, "sites": [["Ba", "2c", "1/3", "2/3", 0.25], ["Ni", "2a", 0, 0, 0], ["O", "6h", 0.8531, 0.7062, 0.25]], "relaxed_in": "r²SCAN+U (U = 2.4 eV on Ni)", "starting_structure": "a calculated one from the Materials Project", "slab": {"atoms": 50, "thickness_A": 24.5, "surface_cell": {"a": 4.78, "b": 5.65, "gamma": 90.0}}}, "values": {"surface_energy_J_per_m2": 0.69, "ionisation_energy_eV": 4.36, "electron_affinity_eV": 2.41, "ionisation_energy_hse06_eV": 5.21, "electron_affinity_hse06_eV": 1.97, "gap_at_face_eV": 1.8, "filled_surface_states_above_valence_top_eV": 0.16, "tensile_surface_stress_averaged_over_directions_N_per_m": 1.3, "outer_atoms_move_out_from_slab_middle_A": {"Ba": -0.21}}, "ground_state": {"method": "r²SCAN+U", "program": "dft", "energy_above_hull_meV_per_atom": 0, "magnetic_order": "none"}, "notes_on_the_results": {"notes": ["The band edges in HSE06 rest on its gap for the crystal, of 3.24 eV. If this gap lies between the filled and the empty d levels of Ni, HSE06 may overstate it, since in pyrite it sets such levels over 1 eV farther apart than GW does (Zhang and Jiang, 2021, Front. Chem. 9, 747972).", "The remaining notes are on the crystal's structure and ground state.", "The crystal's relaxation began in space group P6_3mc with 10 atoms in the primitive cell, and ended within 0.03 Å of the higher symmetry of space group P6_3/mmc."]}, "run_times": {"this_property": ["The learned potential PET-OMat, first guess at the structure, which DFT may not use (10 atoms): 10 s on 4 vCPUs (Intel Xeon).", "The learned potential PET-OMat, screening and relaxations of candidate slabs, 3 runs (at most 128 atoms): from 71 s (1 face) to 4.3 min (12 faces) on 16 vCPUs (Intel Xeon), summing to 7.3 min.", "r²SCAN+U relaxation in a fixed cell, 4 runs (cell with vacuum): from 1.8 min (30 atoms, 12 k-points, 5 steps) to 5.5 min (60 atoms, 8 k-points, 5 steps) on 16 vCPUs (AMD EPYC), summing to 13 min.", "r²SCAN+U relaxation in a fixed cell, 2 runs (100 atoms, cell with vacuum): 64 min (16 k-points, 5 steps) and 2.4 h (4 k-points, 10 steps) on 32 vCPUs (AMD EPYC).", "r²SCAN+U single point, 6 runs: from 8 s (10 atoms, 135 k-points) to 88 s (40 atoms, 6 k-points, cell with vacuum) on 4 vCPUs (AMD EPYC), summing to 4.0 min.", "r²SCAN+U single point, 6 runs: from 58 s (50 atoms, 20 k-points, cell with vacuum) to 5.7 min (80 atoms, 8 k-points, cell with vacuum) on 16 vCPUs, summing to 15 min.", "r²SCAN+U single point, 2 runs (cell with vacuum): 29 min (100 atoms, 25 k-points) and 37 min (80 atoms, 50 k-points) on 32 vCPUs (Intel Xeon).", "r²SCAN+U single point with band energies, 2 runs (cell with vacuum): 2.4 min (50 atoms, 20 k-points, bands at 28 k-points) and 3.1 min (60 atoms, 15 k-points, bands at 18 k-points) on 16 vCPUs (AMD EPYC).", "r²SCAN+U single point with band energies (10 atoms, 80 k-points, bands at 1 k-point): 4 s on 4 vCPUs (AMD EPYC).", "HSE06 single point with band energies (10 atoms, 80 k-points, bands at 2 k-points): 39 s on 16 vCPUs (AMD EPYC).", "HSE06 single point, 2 runs (cell with vacuum): 1.9 min (30 atoms, 9 k-points) and 21 min (40 atoms, 6 k-points) on 16 vCPUs (AMD EPYC).", "r²SCAN+U relaxation in a fixed cell, with its SCF unconverged (100 atoms, 4 k-points, cell with vacuum): 13 min on 16 vCPUs (AMD EPYC).", "r²SCAN+U relaxation in a fixed cell, unfinished (160 atoms, 16 k-points, cell with vacuum): 45 s on 32 vCPUs (AMD EPYC).", "Together these used 167 vCPU-hours.", "These runs were for 4 cuts of its faces together."]}}